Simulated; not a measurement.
{"formula": "Ba2Sn", "space_group": "Pnma", "property": "point defect", "of": {"defect": "Na on Ba's site", "site": ["Ba", "4c", 0.1533, 0.25, 0.5795]}, "method": {"name": "HSE06 supercell at one k-point, with the atoms held where r²SCAN left them after a search in PBEsol, and corrected for its size", "program": "VASP 6.6.1, with our DFT code for the band gap and the permittivities, and pydefect 0.10.1 for the correction"}, "notes": ["Only the nearest neighbours are listed, so longer bonds may be left out.", "A shallow level's depth isn't the hybrid's own, since the model takes its mass and permittivity from the study in r²SCAN."], "caution": "Some of these results are doubtful; see the notes after them.", "values": {"host_band_gap_eV": 0.36, "stable_charges": [0, -1], "transition_levels": [{"charges": "0/-1", "above_valence_band_eV": 0.0, "below_conduction_band_eV": 0.36, "kind": "shallow acceptor"}]}, "structure": {"cell": {"a": 8.816, "b": 5.672, "c": 10.656}, "sites": [["Ba", "4c", 0.0202, 0.25, 0.178], ["Ba", "4c", 0.1533, 0.25, 0.5795], ["Sn", "4c", 0.2491, 0.25, 0.8975]], "relaxed_in": "r²SCAN", "starting_structure": "a calculated one from the Materials Project"}, "ground_state": {"method": "r²SCAN", "program": "our DFT code", "energy_above_hull_meV_per_atom": 0, "magnetic_order": "none"}, "notes_on_the_results": {"notes": ["Charges from +1 to −1 were calculated, in a supercell of 48 atoms whose images lie 13.8 Å apart. There, at one mean-value k-point, away from Γ, VASP relaxed nine defect structures with PBEsol, and then, with r²SCAN, the best at each charge that the defect held. A relaxation stops, often at its first step in the second functional, once it is predicted to gain under 4 meV more in the first or 8 meV in the second, and that gain is counted. One that runs out of steps may have up to 50 meV left. The size correction (after Kumagai and Oba) uses a static permittivity of 23 to 30 by axis, from our DFT code's perturbation theory with r²SCAN. That functional gives this crystal a direct gap of only 0.25 eV, so the permittivity is a rough one, from a coarse k-mesh that avoids the points of high symmetry. Of two sites it is on the one that is lowest at a charge of −1, by 0.14 eV in PBEsol. Its other charges were started only there, and on another site its levels may differ.", "VASP then ran HSE06 on two of the defect's structures and on the perfect cell, with the atoms held. Those are the states that were stable in r²SCAN or might become so, and the hybrid hasn't tested any other charge. The valence-band top is the perfect cell's highest level, moved by r²SCAN's step from its k-point to the true top, and the gap of 0.4 eV is HSE06's by our DFT code. These values leave out spin–orbit coupling, which hardly changes the ground state's gap.", "As the Fermi level rises through the gap, the defect's charge goes from 0 to −1. (0/−1) is shallow: no deeper state of its hole was found, and a hydrogen-like model with a calculated band mass of 0.33 free-electron masses binds it by under 0.01 eV. No positive state was found to be stable in the gap.", "Counting from the valence-band top, the study from r²SCAN's energies, in the same gap, has (0/−1) shallow, under 0.01 eV from the valence-band top by a hydrogen-like model.", "At a charge of −1, it has 4 Sn at 3.50 to 3.52 Å and 8 Ba at 3.97 to 4.21 Å, where Ba had 4 Sn at 3.49 to 3.57 Å and 5 Ba at 4.13 to 4.24 Å.", "In HSE06 some of the charge is in a band at a charge of 0, so that state is left out.", "These further numbers aren't settled. A state at a charge of 0 isn't counted, since some of the charge is in a band. If it is counted, then by HSE06's own states, at 0 and −1, (0/−1) lies 0.11 eV inside the valence band. The energy of so spread a hole depends on the cell. At its one k-point, the perfect crystal's highest filled level lies 0.30 eV below the valence-band top, and the hole gains up to 0.06 eV by exchange with itself.", "The remaining notes are on the crystal's structure and ground state.", "In r²SCAN, a gap as narrow as this crystal's is often half the real one, or less."], "on_the_method": {"known_error": "Only two deep acceptors' levels were checked, which were 0.06 and 0.13 eV deeper than measured."}}, "run_times": {"this_property": ["Our DFT code, r²SCAN single point, 2 runs (12 atoms): 11 s (24 k-points) and 22 s (90 k-points) on 4 vCPUs (AMD EPYC).", "Our DFT code, HSE06 single point with band energies, 2 runs (12 atoms, 45 k-points): 2.4 min (bands at 3 k-points) and 3.1 min (bands at 7 k-points) on 32 vCPUs (AMD EPYC).", "Our DFT code, r²SCAN single point with band energies (12 atoms, 54 k-points, bands at 4 k-points): 16 s on 4 vCPUs (AMD EPYC).", "Our DFT code, r²SCAN DFPT permittivity and Born charges with their ground state (12 atoms, 16 k-points): 3.3 min on 16 vCPUs (AMD EPYC).", "Our DFT code, r²SCAN DFPT Γ-point phonons with their ground state (12 atoms, 16 k-points): 5.2 min on 16 vCPUs (AMD EPYC).", "pydefect, finite-size charge corrections, 9 runs: 2 s each on 4 vCPUs (Intel Xeon), summing to 18 s.", "Its runs, timed or not, include those on the perfect crystal, and the semilocal search for the defect's structures."]}}